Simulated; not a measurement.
{"series": "Cu(Me-amd)* (Me-amd is N,N'-dimethylacetamidinate, C4H9N2), on the clean faces of conductors", "what_changes": "the face", "about": "These values are gathered from the members' own records, and the series may have further members that aren't given here. A pair of members is compared in the methods that have both. The methods disagree on it if two put it in opposite orders, each by more than any stated margin, and it's otherwise too close to tell if one is within that margin. Signs are counted likewise. A percentage is null where the mean size is within the margin. Agreement between methods doesn't show that they're right.", "quantities": [{"quantity": "the energy of Cu(Me-amd)(g) → Cu(Me-amd)*, in eV", "methods_and_checks": ["Plane-wave PAW DFT. rev-vdW-DF2 made the structures and vibrations, from starts that learned potentials proposed, and r²SCAN+rVV10, optB88-vdW and RPBE are single points on those structures. optB88-vdW is close kin to rev-vdW-DF2, so their agreement shows little, and RPBE has no dispersion, so it binds large fragments too weakly. A star marks what is adsorbed. Each fragment is alone in its cell on a clean face, where a film that grows is crowded and rough. Energies are electronic, with no zero-point energy unless they say so. Against 9 binding energies of H, O and small molecules on Ru, Rh and Ir, derived from measurements, the mean absolute error was 0.33 eV (29% of the mean size) in rev-vdW-DF2, 0.49 (43%) in r²SCAN+rVV10, 0.33 (29%) in optB88-vdW and 0.29 (25%) in RPBE. In rev-vdW-DF2, all of them were too strong. RPBE's error is mostly that of NH₃ and two alkanes, which it binds too weakly or not at all. In rev-vdW-DF2, 7 differences between them of over 0.2 eV (0.61 on average) were 25% off, and 100% had the right sign. So rev-vdW-DF2 missed our pass mark (0.2 eV and 25%, with differences under 50% off and 85% right in sign). Trends between faces are barely tested. No measured case had a halogen, a precursor or a large ligand, or was on Mo or a compound. In all 26 whole reactions that were checked against tabulated enthalpies (of metal halides, carbonyls and RuO₄), all four methods put the way from the gaseous precursor to the film too far uphill, by a mean 1.6 to 1.9 eV a molecule (47% to 57% of the mean size). Their spread doesn't show this error, and how it's shared among the steps is unknown."], "members": [{"member": "Cu(111)", "rev-vdW-DF2": -3.0, "r²SCAN+rVV10": -3.62, "optB88-vdW": -3.09, "RPBE": -1.47}, {"member": "η₂-CuAl(001)", "rev-vdW-DF2": -4.51, "r²SCAN+rVV10": -4.96, "optB88-vdW": -4.6, "RPBE": -3.09}, {"member": "θ-CuAl₂(001)", "note": "In DFT 1 of its 5 starts didn't stay whole, and the lowest of those became Cu* + Me-amd*, so this minimum may be a high and short-lived one, whose energy is no guide to how strongly the face binds it.", "rev-vdW-DF2": -4.42, "r²SCAN+rVV10": -4.83, "optB88-vdW": -4.48, "RPBE": -3.41}, {"member": "θ-CuAl₂(101)", "rev-vdW-DF2": -4.76, "r²SCAN+rVV10": -5.46, "optB88-vdW": -4.77, "RPBE": -3.41}], "agreement": {"margin": 0.05, "all methods but RPBE": {"on_each_member's_sign": {"agree": 4, "disagree": 0}, "on_each_pair's_order": {"agree": 6, "disagree": 0}}, "all methods": {"on_each_member's_sign": {"agree": 4, "disagree": 0}, "on_each_pair's_order": {"agree": 4, "disagree": 1, "too_close_to_tell": 1}}, "r²SCAN+rVV10 against rev-vdW-DF2": {"on_each_member's_sign": {"agree": 4, "disagree": 0}, "on_each_pair's_order": {"agree": 6, "disagree": 0}, "mean_difference": -0.545, "mean_absolute_difference_as_percent_of_the_mean_size": 13.1, "mean_absolute_difference_in_changes_between_members_as_percent_of_their_mean_size": 19.4}, "optB88-vdW against rev-vdW-DF2": {"on_each_member's_sign": {"agree": 4, "disagree": 0}, "on_each_pair's_order": {"agree": 6, "disagree": 0}, "mean_difference": -0.0625, "mean_absolute_difference_as_percent_of_the_mean_size": 1.5, "mean_absolute_difference_in_changes_between_members_as_percent_of_their_mean_size": 5.0}, "RPBE against rev-vdW-DF2": {"on_each_member's_sign": {"agree": 4, "disagree": 0}, "on_each_pair's_order": {"agree": 4, "disagree": 1, "too_close_to_tell": 1}, "mean_difference": 1.33, "mean_absolute_difference_as_percent_of_the_mean_size": 31.8, "mean_absolute_difference_in_changes_between_members_as_percent_of_their_mean_size": 30.4}}}]}